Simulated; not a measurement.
{"title": "A matched pair for the selective deposition of Ru: Ru(EtCp)₂, with Si(nPr)(OMe)₃ as the inhibitor, on Ru(0001) and on HfO₂", "precursor": "Ru(EtCp)₂ [bis(ethylcyclopentadienyl)ruthenium]", "inhibitor": "Si(nPr)(OMe)₃ [trimethoxy(propyl)silane]", "co-reactant": "H₂ [hydrogen]", "series": ["Selective deposition: each precursor, after Si(nPr)(OMe)₃ [trimethoxy(propyl)silane], on two surfaces. The first is bare Ru(0001), and the second is amorphous HfO₂ with 6.7 OH per nm²", "Selective deposition: Ru(EtCp)₂ [bis(ethylcyclopentadienyl)ruthenium], after each inhibitor, on two surfaces. The first is bare Ru(0001), and the second is amorphous HfO₂ with 6.7 OH per nm²", "Selective deposition: Ru(EtCp)₂ [bis(ethylcyclopentadienyl)ruthenium], after Si(nPr)(OMe)₃ [trimethoxy(propyl)silane], on two surfaces. The first is bare Ru(0001), and the second is each member in turn"], "method": "Plane-wave PAW DFT, on periodic slabs. Learned potentials quenched any glass and proposed the poses and paths, and r²SCAN+rVV10 refined the lowest, so it gives the structures, bond lengths and charges. The other functionals' energies are single points on those structures, with hybrids only where the slab has a gap. A lower pose or path may exist, and only a few sorts of first reaction were searched. On a layer those were up to three sorts at what is left of the surface, and one attack on the inhibitor.", "known_errors": "Such calculations failed our test of whether they predict a measured selectivity. A kinetic rule, which we fixed beforehand, turned their energies into a call of growth on one surface, on the other, or with no selectivity. It was right for 22 of 50 published cases (44%), where always saying “no selectivity” is right for 25. Of the 25 selective cases it got 6 and had 3 backwards, and it called 9 of the other 25 selective. Where all the functionals agreed it was right for 19 of 38. On 24 further cases it got 11, as does that same guess. This tests the slabs, the energies and that rule together, and says nothing of any one energy's accuracy. The simpler comparisons of rates that are given here weren't tested themselves, and neither they nor the methods' agreement should be read as a forecast of whether or where a film grows. Each surface is one small, ideal patch, which is taken to stay as it is. A rate is that of the most reactive site that was found, however scarce, so a face with few such sites can seem as reactive as one with many. Steps, grain boundaries, dirt, later reactions, the precursor's decomposition in the gas and the growth of nuclei are left out, so a ratio of first steps' rates isn't a film's selectivity. This method's transition states missed our check against measurements: r²SCAN+rVV10 put 18 of 19, mostly of small molecules on silicon and metals, lower against the gas than experiments do, and was off by 0.38 eV on average (76% of their mean size, or 3.7 decades in a rate at 250 °C), and rev-vdW-DF2 by 0.30 eV (59%). A second check judged r²SCAN+rVV10's mean errors by pass marks that we fixed beforehand. Its measurements are mostly of small molecules, and its desorptions mostly of weakly bound ones, near 200 K. The 55 free-energy barriers to desorption from metals were 22% off, mostly too high, which passes, but is no better than guessing one value for all (rev-vdW-DF2 was 30% off, mostly too low, and misses). Without Au and Ag r²SCAN+rVV10's error is 32%, which would miss. The 31 on bare oxides and graphite were 18% off, which passes (rev-vdW-DF2 was 29% off, and misses). The 20 prefactors of desorption were 1.5 decades off, mostly too high, which only just passes, but is no better than guessing one value for all. The 16 free-energy barriers to a first reaction on metals were 26% off, mostly too low, which misses (rev-vdW-DF2 was 26% off, mostly too low, and misses). The 14 free-energy barriers to a layer's decomposition on metals were 51% off, mostly too high, which misses, and is no better than guessing one value for all (rev-vdW-DF2 was 50% off, and misses). The worst was four times too high, in a perfect layer that left its fragments no free site, and 3 more layers gave no value. The 10 chances that a precursor reacts at a collision were 4.2 decades off, too high in 8, which misses, and is no better than guessing one value for all (rev-vdW-DF2 was 4.0 decades off, too high in 8, and misses). About half of those references are our estimates from the dose that saturates a face, whereas the calculation is for its best site. The 12 chances that H₂ or CH₄ reacts at a collision with a metal were 1.6 decades off, too high in 12, which passes (rev-vdW-DF2 was 1.0 decades off, too high in 10, and passes). The 43 full layers' densities were 27% off, which misses. On metals the outcome was right for 42 of 43 molecules that react on heating, and 18 of 27 that leave whole, which misses. Another 5 of its slowest cases hadn't ended. No rate was checked for a precursor of Mo, Ru or Hf, on a native oxide, or for any precursor on a layer.", "definitions": "Energies are electronic ones, in eV, with no zero-point term. A binding energy, a top and a reaction energy count from the surface and the molecule apart, and are negative where they lie lower. A reaction's top is its highest saddle, or what stands in for one, and its products may lie higher still. Its barrier is that top above the whole molecule's bound state, as it's given. No barrier was searched between that state and the gas or a path's start, so the desorption barrier is taken as the binding's size. A reaction's values are those of the site where its path was followed, and its product may lie lower at another. A table of the fastest reaction's rates takes each method's own fastest at each temperature. But on a layer each reaction's way in from the gas was followed too, and gives the top where it's the harder step. A layer's loss counts from the intact layer, with any co-reactant apart. It's that of one of the better-held molecules, so a weaker one may go sooner, and the last ones later. A method that has no value for it is given r²SCAN+rVV10's in the fates. Those and the uptakes are a freshly dosed layer's, before any co-reactant. A star marks what is bound to the surface, and ·H a molecule or ligand that has taken up a hydrogen.", "rates": {"about": "Rates are by transition-state theory, from each named method's energies on r²SCAN+rVV10's structures, with a value for each temperature. The spread is the range of the methods' logarithms. rev-vdW-DF2 and optB88-vdW are close kin, so their agreement shows little. Gases are ideal, with their translation, rigid rotation, symmetry number and spin. Calculated vibrations are r²SCAN+rVV10's harmonic ones, of the whole molecule and of the surface's light atoms that it engages. A small imaginary one counts as real, and any under 50 cm⁻¹ is raised to that. Estimated vibrations come from a rule of ours, which turns a gas's rigid motions into soft vibrations and is fitted to calculated ones, so their prefactors are only typical ones. On 919 calculated states, most of them outside that fit, it misses the free energy's thermal part by 12% on average (about 13-fold in a rate at 280 °C), and by far more with bulky ligands, so it's shifted to match a like calculated state where there is one. For a bulky precursor that is bonded or reacting on an insulator's layer, that shift instead comes from fits of ours to how tightly its structure is held, made on about 4,000 calculated states. With each face left out in turn, they miss those states' thermal part by 5% on average (about threefold in a rate at 250 °C). They're less sure in the most crowded states, and at a top that is no saddle. On a conductor's layer the same fits are used, and are less sure, since they were made on insulators. They're corrected there by half of their mean miss on the clean face, for that precursor or else for others. Every site is taken to cover 0.2 nm², to match the calculated one, to ignore its neighbours and to trap each molecule that strikes it while it's empty. Desorption follows from that by detailed balance. “At once” marks a constant over kT/h, about 10¹³ s⁻¹, where this theory fails and no spread is given. A reaction's rate is how fast an unreacted site is converted for good, if that were its only reaction. A product can fall back until its by-product leaves, or until a further step uses it up, which is assumed to take a second. Only the time that a site spends unreacted is counted, so a rate can exceed that step's. A layer's group that leaves as a molecule counts as lost only once it's in the gas. An H atom that splits off an arriving molecule on a metal is assumed not to return. The rate includes the wait for a molecule, so it can't exceed the collisions, and methods that all reach that limit may still differ on the barrier. Tunnelling, other conformers and a weakly bound molecule's free gliding are left out, so the spread isn't the whole error. These are single steps on an ideal face, and not rates of growth.", "celsius": [150, 250, 350], "pressures_Pa": {"precursor": 10, "inhibitor": 100, "co-reactant": 100}}, "surfaces": {"Ru(0001)": {"is": "bare Ru(0001)", "work_function_eV": {"r²SCAN+rVV10": 5.15}}, "HfO₂": {"is": "amorphous HfO₂ with 6.7 OH per nm²", "note": "This is one patch of 1.2 nm² of one glass, whose sites differ from each other and from other patches'.", "slab's_band_edges_from_the_vacuum_eV": {"r²SCAN+rVV10": {"highest_filled": -5.69, "lowest_empty": -1.4}, "HSE06-D3(BJ)": {"highest_filled": -6.39, "lowest_empty": -1.07}}}}, "precursor_on_the_clean_surfaces": {"Ru(0001)": {"cell": "1.01 nm², 64 atoms before the gas, 3×3 k-points and 510 eV", "doubts": ["Some of these results are doubtful; see the notes after them."], "whole_molecule": {"held_by": "3 bonds between its Ru and the face's Ru and 5 bonds between its C and the face's Ru", "shortest_distances_Å": {"its Ru to the face's Ru": 2.56, "its C to the face's Ru": 2.14}, "its_most_stretched_bond": "Ru–C, by 114%", "bader_charge_of_the_bound_molecule_e": -0.38, "binding_energy_eV": {"r²SCAN+rVV10": -3.15, "rev-vdW-DF2": -2.7, "optB88-vdW": -2.62, "spread": "0.53 eV (17%)"}, "vibrations": "calculated", "desorption": {"log10_prefactor_per_second_at_250_C": 18.1, "log10_rate_constant_per_second": {"r²SCAN+rVV10": [-20.3, -13.0, -8.0], "rev-vdW-DF2": [-15.0, -8.6, -4.3], "optB88-vdW": [-14.0, -7.9, -3.7], "spread": [6.3, 5.1, 4.3]}}}, "fastest_reaction_by_r²SCAN+rVV10_at_250_C": {"equation": "Ru(EtCp)₂ → C₁₄H₁₇Ru* + H*, by C–H scission", "doubts": ["Its top is the highest structure on the lowest way through all that DFT's search calculated, and may be no true saddle.", "Some of these results are doubtful; see the notes after them."], "sort": "scission of one of its C–H bonds", "lengths_at_its_top_Å": {"C–H, parting": 1.44}, "bader_charge_of_the_gas's_atoms_at_its_end_e": -0.59, "reaction_energy_eV": {"r²SCAN+rVV10": -3.94, "rev-vdW-DF2": -3.44, "optB88-vdW": -3.31, "spread": "0.63 eV (16%)"}, "vibrations": "calculated", "log10_prefactor_per_second_at_250_C": 13.0, "notes_on_the_results": {"doubts": ["An approximate top stands in for its transition state, so its rate is rough.", "On its path the molecule comes near its periodic image, so the values include that contact."]}}, "other_reactions": [{"equation": "Ru(EtCp)₂ → Ru(EtCp)* + EtCp*", "no_result": "DFT followed it, but its top, its product or its rate was unsound, so its values are left out. As calculated it wasn't clearly faster than those that are given, though it might be."}], "notes_on_the_results": {"doubts": ["The bound molecule comes within 2.3 Å of its periodic image, so its energy includes that contact.", "The bound molecule has a bond far longer than in the gas (Ru–C, by 114%), so it's only loosely called whole. Its binding, and the barriers that count from it, are those of a molecule that has already opened or partly come apart."]}}, "HfO₂": {"cell": "1.19 nm², 105 atoms before the gas, 1×1 k-points and 540 eV", "doubts": ["Some of these results are doubtful; see the notes after them."], "whole_molecule": {"held_by": "no bond or hydrogen bond, going by distances", "shortest_distances_Å": {"its H to the face's Hf": 2.99}, "bader_charge_of_the_bound_molecule_e": 0.01, "binding_energy_eV": {"r²SCAN+rVV10": -1.4, "rev-vdW-DF2": -1.16, "optB88-vdW": -1.54, "HSE06-D3(BJ)": -1.65, "ωB97M-V": -1.52, "spread": "0.49 eV (35%)"}, "vibrations": "calculated", "desorption": {"log10_prefactor_per_second_at_250_C": 17.6, "log10_rate_constant_per_second": {"r²SCAN+rVV10": [2.2, 5.2, 7.2], "rev-vdW-DF2": [5.0, 7.5, 9.1], "optB88-vdW": [0.5, 3.8, 6.0], "HSE06-D3(BJ)": [-0.7, 2.8, 5.2], "ωB97M-V": [0.8, 4.0, 6.2], "spread": [5.7, 4.7, 3.9]}}}, "fastest_reaction_by_r²SCAN+rVV10_at_250_C": {"equation": "O–H* + Ru(EtCp)₂ → O–Ru(EtCp)* + EtCpH", "sort": "exchange of its EtCp with the face's O–H", "lengths_at_its_top_Å": {"O–H, parting": 1.8, "H–C, forming": 1.14, "Ru–O, forming": 2.99}, "reaction_energy_with_the_by_product_in_the_gas_eV": {"r²SCAN+rVV10": 1.28, "rev-vdW-DF2": 1.4, "optB88-vdW": 1.08, "HSE06-D3(BJ)": 1.24, "ωB97M-V": 1.3, "spread": "0.32 eV (25%)"}, "desorption_barrier_of_the_by_product_eV": {"r²SCAN+rVV10": 1.38, "rev-vdW-DF2": 1.33, "optB88-vdW": 1.45, "HSE06-D3(BJ)": 1.23, "ωB97M-V": 1.15, "spread": "0.30 eV (22%)"}, "vibrations": "calculated", "log10_prefactor_per_second_at_250_C": 11.8}, "other_reactions": [{"equation": "Ru(EtCp)₂ → Ru(EtCp)* + EtCp*", "doubts": ["Some of these results are doubtful; see the notes after them."], "r²SCAN+rVV10": {"reaction_energy_eV": 1.53}, "notes_on_the_results": {"doubts": ["At 250 °C its product mostly falls back.", "Its saddle is very loose, or another motion's."]}}], "notes_on_the_results": {"doubts": ["The bound molecule comes within 2.5 Å of its periodic image, so its energy includes that contact."]}}}, "inhibitor_on_the_clean_surfaces": {"Ru(0001)": {"cell": "1.01 nm², 64 atoms before the gas, 3×3 k-points and 540 eV", "whole_molecule": {"held_by": "2 bonds between its O and the face's Ru", "shortest_distances_Å": {"its O to the face's Ru": 2.26}, "bader_charge_of_the_bound_molecule_e": -0.05, "binding_energy_eV": {"r²SCAN+rVV10": -1.86, "rev-vdW-DF2": -1.43, "optB88-vdW": -1.58, "spread": "0.43 eV (23%)"}, "vibrations": "calculated", "desorption": {"log10_prefactor_per_second_at_250_C": 20.2, "log10_rate_constant_per_second": {"r²SCAN+rVV10": [-1.2, 2.9, 5.6], "rev-vdW-DF2": [3.9, 7.0, 9.1], "optB88-vdW": [2.1, 5.6, 7.9], "spread": [5.1, 4.1, 3.5]}}}, "fastest_reaction_by_r²SCAN+rVV10_at_250_C": {"equation": "Si(nPr)(OMe)₃ → C₆H₁₅O₃Si* + H*, by C–H scission", "doubts": ["Some of these results are doubtful; see the notes after them."], "sort": "scission of one of its C–H bonds", "lengths_at_its_top_Å": {"C–H, parting": 1.5}, "bader_charge_of_the_gas's_atoms_at_its_end_e": -0.64, "reaction_energy_eV": {"r²SCAN+rVV10": -2.33, "rev-vdW-DF2": -1.81, "optB88-vdW": -1.79, "spread": "0.54 eV (23%)"}, "vibrations": "calculated and estimated", "log10_prefactor_per_second_at_250_C": 11.0, "notes_on_the_results": {"doubts": ["By r²SCAN+rVV10 at 250 °C its H could return within a second, so its rate holds only if that H is carried off.", "Its reaction energy is that of a lower form of the product, to which no way was calculated."]}}, "other_reactions": [{"equation": "Si(nPr)(OMe)₃ → Si(nPr)(OMe)₂* + OMe*", "doubts": ["Some of these results are doubtful; see the notes after them."], "r²SCAN+rVV10": {"reaction_energy_eV": -2.34}, "notes_on_the_results": {"doubts": ["At 250 °C its product mostly falls back.", "Its reaction energy is that of a lower form of the product, to which no way was calculated."]}}]}, "HfO₂": {"cell": "1.19 nm², 105 atoms before the gas, 1×1 k-points and 540 eV", "whole_molecule": {"held_by": "1 bond between its O and the face's Hf and 1 hydrogen bond between its O and the face's H", "shortest_distances_Å": {"its O to the face's Hf": 2.37, "its O to the face's H": 1.99}, "bader_charge_of_the_bound_molecule_e": 0.01, "binding_energy_eV": {"r²SCAN+rVV10": -1.54, "rev-vdW-DF2": -1.2, "optB88-vdW": -1.58, "HSE06-D3(BJ)": -1.63, "ωB97M-V": -1.67, "spread": "0.47 eV (31%)"}, "vibrations": "calculated", "desorption": {"log10_prefactor_per_second_at_250_C": 20.7, "log10_rate_constant_per_second": {"r²SCAN+rVV10": [3.7, 7.0, 9.2], "rev-vdW-DF2": [7.8, 10.3, 12.0], "optB88-vdW": [3.3, 6.7, 8.9], "HSE06-D3(BJ)": [2.7, 6.2, 8.5], "ωB97M-V": [2.2, 5.7, 8.1], "spread": [5.6, 4.6, 3.9]}}}, "fastest_reaction_by_r²SCAN+rVV10_at_250_C": {"equation": "O–H* + Si(nPr)(OMe)₃ → O–Si(nPr)(OMe)₂* + MeOH", "sort": "exchange of its OMe with the face's O–H", "lengths_at_its_top_Å": {"O–H, parting": 1.24, "Si–O, parting": 1.88, "H–O, forming": 1.19, "Si–O, forming": 1.64}, "reaction_energy_with_the_by_product_in_the_gas_eV": {"r²SCAN+rVV10": -0.8, "rev-vdW-DF2": -0.69, "optB88-vdW": -0.84, "HSE06-D3(BJ)": -0.94, "ωB97M-V": -0.83, "spread": "0.25 eV (31%)"}, "the_same_with_the_product_settled_to_a_lower_form_which_the_rates_do_not_use_eV": {"r²SCAN+rVV10": -1.09, "rev-vdW-DF2": -0.87, "optB88-vdW": -1.13, "HSE06-D3(BJ)": -1.22, "ωB97M-V": -1.2, "spread": "0.35 eV (32%)"}, "desorption_barrier_of_the_by_product_eV": {"r²SCAN+rVV10": 1.14, "rev-vdW-DF2": 1.02, "optB88-vdW": 1.12, "HSE06-D3(BJ)": 1.05, "ωB97M-V": 1.12, "spread": "0.12 eV (11%)"}, "vibrations": "calculated", "log10_prefactor_per_second_at_250_C": 10.9}, "other_reactions": [{"equation": "Si(nPr)(OMe)₃ → Si(nPr)(OMe)₂* + OMe*, with further changes of bonds", "r²SCAN+rVV10": {"reaction_energy_eV": -1.93}, "notes_on_the_results": {"doubts": ["At 250 °C its product mostly falls back.", "Bonds other than its own changed too, and the energies include that.", "A path with a saddle 0.19 eV lower was passed over, for its poorer product or its other stages."]}}]}}, "inhibitor_layers": {"Ru(0001)": {"form": "a layer of SiC₆H₁₅O₃ from Si(nPr)(OMe)₃, held by C–Ru and O–Ru bonds (Si(nPr)(OMe)₃ → SiC₆H₁₅O₃* + ½ H₂)", "molecules_in_the_cell": 3, "molecules_per_nm2": 1.9, "height_Å": 6.3, "bonds_to_the_face": {"C–Ru": {"for_each_molecule": 1.0, "mean_Å": 2.18}, "O–Ru": {"for_each_molecule": 2.0, "mean_Å": 2.29}}, "share_of_the_face_hidden_from_above": 0.91, "widest_opening_from_above_Å": 1.5, "widest_opening_with_one_missing_Å": 5.5, "energy_of_adding_the_first_eV": {"r²SCAN+rVV10": -1.76, "rev-vdW-DF2": -1.34, "optB88-vdW": -1.39, "spread": "0.42 eV (24%)"}, "loss_by_heat": {"equation": "C₆H₁₅O₃Si* → C₆H₁₄O₃Si + H*", "doubts": ["Some of these results are doubtful; see the notes after them."], "note": "In r²SCAN+rVV10 its top is crossed far faster than this, and the rate is set by the escape of what leaves.", "reaction_energy_with_the_by_product_adsorbed_eV": {"r²SCAN+rVV10": -0.1, "rev-vdW-DF2": -0.06, "optB88-vdW": 0.03, "spread": "0.13 eV (130%)"}, "reaction_energy_with_the_by_product_in_the_gas_eV": {"r²SCAN+rVV10": 2.07, "rev-vdW-DF2": 1.68, "optB88-vdW": 1.92, "spread": "0.39 eV (19%)"}, "vibrations": "calculated", "log10_rate_per_molecule_per_second": {"r²SCAN+rVV10": [-3.8, 1.1, 4.4], "rev-vdW-DF2": [1.3, 5.2, 7.8], "optB88-vdW": [-0.5, 3.7, 6.5], "spread": [5.1, 4.1, 3.4]}, "notes_on_the_results": {"doubts": ["The layer is crowded, in that its weakest molecule gains 0.7 eV less than a lone one in r²SCAN+rVV10. Any one molecule's loss can relieve that, so a fast loss may only thin the layer.", "Its molecules also rest on the face by a fully bonded N, O or S. Scissions at that atom weren't searched, so the layer may go far sooner than this."]}}}, "HfO₂": {"form": "a layer of SiC₅H₁₃O₂ from Si(nPr)(OMe)₃, held by Si–O bonds, in place of some of the face's H (Si(nPr)(OMe)₃ + H* → SiC₅H₁₃O₂* + CH₄O)", "molecules_in_the_cell": 3, "molecules_per_nm2": 2.5, "height_Å": 4.5, "bonds_to_the_face": {"Si–O": {"for_each_molecule": 1.0, "mean_Å": 1.61}, "O–Hf": {"for_each_molecule": 0.7, "mean_Å": 2.52}}, "hydrogen_bonds": {"the face's O–H to its O": {"for_each_molecule": 0.7, "mean_Å": 1.82}}, "share_of_the_face_hidden_from_above": 0.96, "widest_opening_from_above_Å": 1.4, "widest_opening_with_one_missing_Å": 4.1, "face's_protons_left_in_the_cell": {"O–H": 5}, "energy_of_adding_the_first_eV": {"r²SCAN+rVV10": -1.0, "rev-vdW-DF2": -0.85, "optB88-vdW": -1.1, "HSE06-D3(BJ)": -1.19, "ωB97M-V": -1.07, "spread": "0.34 eV (34%)"}, "loss_by_heat": {"equation": "C₅H₁₃O₃Si* + H* → C₅H₁₄O₃Si", "doubts": ["Some of these results are doubtful; see the notes after them."], "note": "In r²SCAN+rVV10 its top is crossed far faster than this, and the rate is set by the escape of what leaves.", "reaction_energy_with_the_by_product_adsorbed_eV": {"r²SCAN+rVV10": 1.12, "rev-vdW-DF2": 0.99, "optB88-vdW": 1.06, "HSE06-D3(BJ)": 1.07, "ωB97M-V": 1.21, "spread": "0.22 eV (20%)"}, "reaction_energy_with_the_by_product_in_the_gas_eV": {"r²SCAN+rVV10": 2.25, "rev-vdW-DF2": 1.91, "optB88-vdW": 2.3, "HSE06-D3(BJ)": 2.2, "ωB97M-V": 2.36, "spread": "0.45 eV (20%)"}, "vibrations": "calculated", "log10_rate_per_molecule_per_second": {"r²SCAN+rVV10": [-3.9, 1.1, 4.4], "rev-vdW-DF2": [0.2, 4.3, 6.5], "optB88-vdW": [-4.5, 0.5, 3.9], "HSE06-D3(BJ)": [-3.2, 1.6, 4.8], "ωB97M-V": [-5.2, 0.0, 3.4], "spread": [5.4, 4.3, 3.1]}, "notes_on_the_results": {"doubts": ["A stretch of its way has no located saddle, and a higher one may lie there.", "The layer is crowded, in that its weakest molecule gains 0.5 eV less than a lone one in r²SCAN+rVV10. Any one molecule's loss can relieve that, so a fast loss may only thin the layer."]}}, "loss_by_H₂": {"equation": "C₅H₁₃O₃Si* + H₂ → C₅H₁₄O₃Si + H*", "doubts": ["Its top is the highest structure on the lowest way through all that DFT's search calculated, and may be no true saddle.", "Some of these results are doubtful; see the notes after them."], "note": "In r²SCAN+rVV10 its top is crossed far faster than this, and the rate is set by the escape of what leaves.", "reaction_energy_with_the_by_product_adsorbed_eV": {"r²SCAN+rVV10": 1.54, "rev-vdW-DF2": 1.54, "optB88-vdW": 1.62, "HSE06-D3(BJ)": 1.46, "ωB97M-V": 1.64, "spread": "0.18 eV (12%)"}, "reaction_energy_with_the_by_product_in_the_gas_eV": {"r²SCAN+rVV10": 2.75, "rev-vdW-DF2": 2.48, "optB88-vdW": 2.9, "HSE06-D3(BJ)": 2.59, "ωB97M-V": 2.76, "spread": "0.42 eV (15%)"}, "vibrations": "calculated and estimated", "log10_rate_per_molecule_per_second": {"r²SCAN+rVV10": [-20.6, -14.3, -10.2], "rev-vdW-DF2": [-17.4, -12.3, -9.6], "optB88-vdW": [-22.4, -15.7, -11.3], "HSE06-D3(BJ)": [-18.7, -12.8, -9.2], "ωB97M-V": [-20.7, -14.5, -10.6], "spread": [5.0, 3.4, 2.1]}, "notes_on_the_results": {"doubts": ["An approximate top stands in for its transition state, so its rate is rough.", "Its top has no imaginary vibration among the atoms that were moved, so it's very flat, or needs more of the face to move.", "The layer is crowded, in that its weakest molecule gains 0.5 eV less than a lone one in r²SCAN+rVV10. Any one molecule's loss can relieve that, so a fast loss may only thin the layer."]}}}}, "precursor_on_a_full_layer": {"Ru(0001)": {"note": "These take the layer as given, though r²SCAN+rVV10 doesn't show it to stay at 250 or 350 °C.", "not_searched": ["The clean face's reaction Ru(EtCp)₂ → Ru(EtCp)* + EtCp* wasn't searched here."], "whole_molecule": {"held_by": "no bond or hydrogen bond, going by distances", "shortest_distances_Å": {"its H to an inhibitor's O": 2.28}, "height_of_its_Ru_above_the_undisturbed_layer's_highest_heavy_atom_Å": 2.0, "bader_charge_of_the_bound_molecule_e": 0.0, "binding_energy_eV": {"r²SCAN+rVV10": -0.86, "rev-vdW-DF2": -0.75, "optB88-vdW": -1.08, "spread": "0.33 eV (38%)"}, "vibrations": "estimated", "desorption": {"log10_prefactor_per_second_at_250_C": 18.2, "log10_rate_constant_per_second": {"r²SCAN+rVV10": [9.4, 11.1, 12.2], "rev-vdW-DF2": [10.6, 12.1, 13.1], "optB88-vdW": [6.7, 8.9, 10.4], "spread": [3.9, 3.2, 2.7]}}}, "fastest_reaction_by_r²SCAN+rVV10_at_250_C": {"equation": "Ru(EtCp)₂ → C₁₄H₁₇Ru* + H*, by C–H scission", "doubts": ["Some of these results are doubtful; see the notes after them."], "sort": "scission of one of its C–H bonds", "lengths_at_its_top_Å": {"C–H, parting": 1.52}, "reaction_energy_eV": {"r²SCAN+rVV10": -0.17, "rev-vdW-DF2": 0.21, "optB88-vdW": 0.04, "spread": "0.38 eV (224%)"}, "vibrations": "estimated", "log10_prefactor_per_second_at_250_C": 12.6, "notes_on_the_results": {"doubts": ["By r²SCAN+rVV10 at 250 °C its H could return within a second, so its rate holds only if that H is carried off.", "Its saddle wasn't followed down to the reactants and the products."]}}, "other_reactions": [{"equation": "[C₆H₁₅O₃Si]* + Ru(EtCp)₂ → EtCp* + [C₆H₁₅O₃Si]Ru(EtCp)*, where the inhibitor's group is in square brackets", "doubts": ["Its way in between the inhibitors wasn't followed all the way from the gas, and may have a higher point."], "r²SCAN+rVV10": {"reaction_energy_eV": 2.03}, "notes_on_the_results": {"doubts": ["At 250 °C its product mostly falls back."]}}]}, "HfO₂": {"note": "These take the layer as given, though r²SCAN+rVV10 doesn't show it to stay at 250 or 350 °C.", "cell": "1.19 nm², with 165 atoms in the slab and its layer, 1×1 k-points and a cutoff of 540 eV", "not_searched": ["The clean face's reaction Ru(EtCp)₂ → Ru(EtCp)* + EtCp* wasn't searched here."], "whole_molecule": {"held_by": "no bond or hydrogen bond, going by distances", "shortest_distances_Å": {"its H to an inhibitor's O": 2.49}, "height_of_its_Ru_above_the_undisturbed_layer's_highest_heavy_atom_Å": 1.7, "bader_charge_of_the_bound_molecule_e": 0.01, "binding_energy_eV": {"r²SCAN+rVV10": -0.75, "rev-vdW-DF2": -0.64, "optB88-vdW": -0.96, "HSE06-D3(BJ)": -0.74, "ωB97M-V": -0.89, "spread": "0.32 eV (43%)"}, "vibrations": "estimated", "desorption": {"log10_prefactor_per_second_at_250_C": 18.2, "log10_rate_constant_per_second": {"r²SCAN+rVV10": [10.7, 12.1, 13.1], "rev-vdW-DF2": [12.0, "at once", "at once"], "optB88-vdW": [8.1, 10.1, 11.4], "HSE06-D3(BJ)": [10.7, 12.2, "at once"], "ωB97M-V": [9.0, 10.8, 12.0], "spread": [3.9, null, null]}}}}}, "precursor_on_a_layer_with_one_molecule_missing": {"Ru(0001)": {"note": "These take the layer as given, though r²SCAN+rVV10 doesn't show it to stay at 250 or 350 °C.", "not_searched": ["No further reaction was searched, since in the learned potential the precursor reacts freely with the face itself."], "whole_molecule": {"held_by": "bonding of its Ru to the face's Ru, bonding of its H to the face's Ru and bonding of its C to the face's Ru", "shortest_distances_Å": {"its Ru to the face's Ru": 2.51}, "height_of_its_Ru_above_the_undisturbed_layer's_highest_heavy_atom_Å": -3.2, "bader_charge_of_the_bound_molecule_e": -0.33, "binding_energy_eV": {"r²SCAN+rVV10": -1.17, "rev-vdW-DF2": -0.83, "optB88-vdW": -1.13, "spread": "0.34 eV (29%)"}, "vibrations": "estimated", "desorption": {"log10_prefactor_per_second_at_250_C": 18.3, "log10_rate_constant_per_second": {"r²SCAN+rVV10": [3.7, 6.5, 8.4], "rev-vdW-DF2": [7.7, 9.7, 11.1], "optB88-vdW": [4.2, 6.9, 8.7], "spread": [4.0, 3.2, 2.7]}}}, "fastest_reaction_by_r²SCAN+rVV10_at_250_C": {"equation": "Ru(EtCp)₂ → C₁₄H₁₇Ru* + H*, by C–H scission", "sort": "scission of one of its C–H bonds", "lengths_at_its_top_Å": {"C–H, parting": 1.37}, "reaction_energy_eV": {"r²SCAN+rVV10": -1.94, "rev-vdW-DF2": -1.52, "optB88-vdW": -1.8, "spread": "0.42 eV (22%)"}, "vibrations": "estimated"}}, "HfO₂": {"note": "These take the layer as given, though r²SCAN+rVV10 doesn't show it to stay at 250 or 350 °C.", "cell": "1.19 nm², with 145 atoms in the slab and its layer, 1×1 k-points and a cutoff of 540 eV", "not_searched": ["The clean face's reaction Ru(EtCp)₂ → Ru(EtCp)* + EtCp* wasn't searched here."], "whole_molecule": {"held_by": "no bond or hydrogen bond, going by distances", "shortest_distances_Å": {"its H to the face's O": 2.38}, "height_of_its_Ru_above_the_undisturbed_layer's_highest_heavy_atom_Å": 0.0, "bader_charge_of_the_bound_molecule_e": 0.01, "binding_energy_eV": {"r²SCAN+rVV10": -1.02, "rev-vdW-DF2": -0.9, "optB88-vdW": -1.27, "HSE06-D3(BJ)": -1.13, "ωB97M-V": -1.15, "spread": "0.37 eV (36%)"}, "vibrations": "estimated", "desorption": {"log10_prefactor_per_second_at_250_C": 18.2, "log10_rate_constant_per_second": {"r²SCAN+rVV10": [7.5, 9.5, 10.9], "rev-vdW-DF2": [8.9, 10.7, 11.9], "optB88-vdW": [4.5, 7.1, 8.9], "HSE06-D3(BJ)": [6.2, 8.5, 10.0], "ωB97M-V": [5.8, 8.2, 9.8], "spread": [4.4, 3.6, 3.0]}}}, "fastest_reaction_by_r²SCAN+rVV10_at_250_C": {"equation": "O–H* + Ru(EtCp)₂ → O–Ru(EtCp)* + EtCpH", "doubts": ["Some of these results are doubtful; see the notes after them."], "sort": "exchange of its EtCp with the face's O–H", "lengths_at_its_top_Å": {"O–H, parting": 1.35, "H–C, forming": 1.27, "Ru–O, forming": 2.06}, "reaction_energy_with_the_by_product_in_the_gas_eV": {"r²SCAN+rVV10": 3.15, "rev-vdW-DF2": 2.96, "optB88-vdW": 2.59, "HSE06-D3(BJ)": 3.2, "ωB97M-V": 3.29, "spread": "0.70 eV (22%)"}, "desorption_barrier_of_the_by_product_eV": {"r²SCAN+rVV10": 1.5, "rev-vdW-DF2": 1.36, "optB88-vdW": 1.48, "HSE06-D3(BJ)": 1.3, "ωB97M-V": 1.39, "spread": "0.20 eV (13%)"}, "vibrations": "estimated", "log10_prefactor_per_second_at_250_C": 12.5, "notes_on_the_results": {"doubts": ["Its saddle wasn't followed down to the reactants and the products.", "The search drew one of the face's own O atoms 2.1 Å up, and the energies include that. No barrier to that was calculated.", "The search drew one of the face's own O atoms 2.1 Å up in the products, and the energies include that. No barrier to that was calculated.", "Other bonds changed too, or an inhibitor was pushed up, and the energies include that."]}}}}, "comparison": {"about": "These are calculated steps on ideal slabs, and no forecast of whether or where a film grows, even where the methods agree. A rule that we built on such steps called 22 of 50 published cases of selective deposition rightly (44%), where always saying “no selectivity” gets 25. What follows comes from the same states as the rates above. The precursor's uptake is how often an empty site gains it for at least a second. Where the bound molecule stays that long, every collision is assumed to count, less any that a calculated saddle before that state turns back. Otherwise it's the collisions times the chance of its likeliest reaction that leaves its central atom there. It has a range where a product can fall back or carry that atom off, or where the whole molecule, if it ignored its neighbours, would fill most sites but leaves within a second, as the further step that uses that state up takes a second or no time. Where r²SCAN+rVV10 has a by-product leave within that second, its calculated exit is the further step, and gives no range. By our own criterion the inhibitor stays where a lone molecule takes the layer's form within 100 s at 100 Pa, and then can't return to the gas within a second. A form that loses an H to a metal, or an acidic one to a bare metallic nitride's N or a metal's adsorbed O (whose hop to the metal is assumed), stays instead unless it's over 0.2 eV uphill in free energy, with that H adsorbed or gone as H₂ at 0.1 Pa, and always where we lack the H's energy. The layer is then taken to be complete, unless heat removes one of its molecules, or takes one over the top of a scission on a metal (other than a β hydrogen's), within a second, which may only thin it, and the precursor then has no rate. Nor has it where a form that wouldn't last crosses such a top, or loses one of two fragments other than H, sooner than it returns to the gas. Otherwise, where no form stays the surface is taken to be clean, though a few molecules may still break there, and where only another form does, whose layer wasn't calculated, the precursor has no rate. A layer is full by our own cut-off on what a further molecule gains, and a missing molecule's site is as it was before the inhibitor came. Further bonds, cross-links and reactions of a molecule's leftover ligands are left out, and only a few sorts of loss were searched. A form that has given off a by-product is assumed not to return, though on a hydroxylated oxide it might, by taking a neighbouring OH's proton.", "the_inhibitor's_fate": {"Ru(0001)": {"note": "These leave out a possible way of decomposing, which wasn't searched.", "r²SCAN+rVV10": ["stays but loses a further H", "thins or decomposes", "thins or decomposes"], "rev-vdW-DF2": ["thins or decomposes", "thins or decomposes", "thins or decomposes"], "optB88-vdW": ["stays but loses a further H", "thins or decomposes", "thins or decomposes"]}, "HfO₂": {"r²SCAN+rVV10": ["stays", "thins or decomposes", "thins or decomposes"], "rev-vdW-DF2": ["thins or decomposes", "thins or decomposes", "thins or decomposes"], "optB88-vdW": ["stays", "thins or decomposes", "thins or decomposes"], "HSE06-D3(BJ)": ["stays", "thins or decomposes", "thins or decomposes"], "ωB97M-V": ["stays", "stays", "thins or decomposes"]}}, "log10_of_the_precursor's_uptake_on_Ru(0001)_over_that_on_HfO₂": {"without the inhibitor": {"r²SCAN+rVV10": ["0.0 to 15.3", 13.0, 11.7], "rev-vdW-DF2": [16.9, 14.3, 12.9], "optB88-vdW": ["0.0 to 13.0", "0.0 to 10.7", 9.6], "spread": [16.9, 14.3, 3.3]}}, "at_250_C": {"the inhibitor": "By r²SCAN+rVV10, on Ru(0001) the inhibitor thins or decomposes, and on HfO₂ it thins or decomposes. On Ru(0001) heat removes a better-held molecule of the layer in about 10^-1 s (C₆H₁₅O₃Si* → C₆H₁₄O₃Si + H*, +2.1 eV), which may only thin it, as it's crowded. What that leaves can differ from the calculated gap. On HfO₂ heat removes a better-held molecule of the layer in very roughly 10^-1 s (C₅H₁₃O₃Si* + H* → C₅H₁₄O₃Si, +2.2 eV), which may only thin it, as it's crowded. What that leaves can differ from the calculated gap. By ωB97M-V, on HfO₂ it stays.", "without the inhibitor": "By r²SCAN+rVV10, on Ru(0001) the precursor binds by 3.2 eV and stays, and is assumed to be taken up at every collision, which is an upper limit, as any barrier on its way in is left out. On Ru(0001) its bound state already has a bond far longer than in the gas, and so is partly reacted. On HfO₂ the precursor is taken up by reacting (O–H* + Ru(EtCp)₂ → O–Ru(EtCp)* + EtCpH), at about 10^-9 s⁻¹. Its calculated uptake is at least tenfold faster on Ru(0001) by r²SCAN+rVV10 and rev-vdW-DF2, but left undecided between the two by optB88-vdW."}}}